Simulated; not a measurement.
{"series": "Fe adatoms on metals' bcc (110) faces", "what_changes": "the substrate's metal", "about": "These values are gathered from the members' own records, and the series may have further members that aren't given here. A pair of members is compared in the methods that have both. The methods disagree on it if two put it in opposite orders, each by more than any stated margin, and it's otherwise too close to tell if one is within that margin. Signs are counted likewise. A percentage is null where the mean size is within the margin. Agreement between methods doesn't show that they're right.", "quantities": [{"quantity": "barrier for hopping, in the easiest direction, in eV", "methods_and_checks": ["Plane-wave PAW in the DFT code. Sites and paths were searched on a learned potential that was corrected to each member's first method, and were converged in every semilocal one, while any hybrid's values are single points. A barrier for hopping is the highest saddle on the lowest route that was found from the adatom's lowest site to a copy of it, less that site's energy. On flat faces, mostly of metals, r²SCAN+rVV10's barriers have a median error of 26% against 87 measurements, which misses our mark of 20%."], "members": [{"member": "V(110)", "note": "Its own record lists a doubt.", "PBEsol": 0.334, "r²SCAN+rVV10": 0.252, "RPBE": 0.269}, {"member": "Fe(110)", "RPBE": 0.235, "r²SCAN+rVV10": 0.299}, {"member": "Nb(110)", "note": "Its own record lists a doubt.", "r²SCAN+rVV10": 0.286, "PBEsol": 0.379, "RPBE": 0.309}, {"member": "Mo(110)", "r²SCAN+rVV10": 0.406, "PBEsol": 0.462, "RPBE": 0.394}, {"member": "Ta(110)", "note": "Its own record lists a doubt.", "r²SCAN+rVV10": 0.419, "PBEsol": 0.551, "RPBE": 0.463}, {"member": "W(110)", "r²SCAN+rVV10": 0.504, "PBEsol": 0.589, "RPBE": 0.503}], "agreement": {"margin": 0.02, "RPBE against r²SCAN+rVV10": {"on_each_member's_sign": {"agree": 6, "disagree": 0}, "on_each_pair's_order": {"agree": 12, "disagree": 1, "too_close_to_tell": 2}, "mean_difference": 0.00117, "mean_absolute_difference_as_percent_of_the_mean_size": 7.4, "mean_absolute_difference_in_changes_between_members_as_percent_of_their_mean_size": 37.5}, "PBEsol against r²SCAN+rVV10": {"on_each_member's_sign": {"agree": 5, "disagree": 0}, "on_each_pair's_order": {"agree": 9, "disagree": 0, "too_close_to_tell": 1}, "mean_difference": 0.0896, "mean_absolute_difference_as_percent_of_the_mean_size": 24.0, "mean_absolute_difference_in_changes_between_members_as_percent_of_their_mean_size": 25.6}}}, {"quantity": "adsorption energy, in eV", "methods_and_checks": ["Plane-wave PAW in the DFT code. Sites and paths were searched on a learned potential that was corrected to each member's first method, and were converged in every semilocal one, while any hybrid's values are single points. An adsorption energy is from the clean slab and the free atom, and is negative where the atom binds. Against 26 measured adsorption energies of metal atoms, nearly all on metals, r²SCAN+rVV10's median error is 26% (0.53 eV; always guessing the measured median gives 15%), and it binds too strongly in 21. That misses our mark of 10%."], "members": [{"member": "V(110)", "note": "Its own record lists a doubt.", "PBEsol": -5.128, "r²SCAN+rVV10": -4.079, "RPBE": -3.919}, {"member": "Fe(110)", "RPBE": -3.574, "r²SCAN+rVV10": -4.289}, {"member": "Nb(110)", "note": "Its own record lists a doubt.", "r²SCAN+rVV10": -3.863, "PBEsol": -4.589, "RPBE": -3.506}, {"member": "Mo(110)", "r²SCAN+rVV10": -4.219, "PBEsol": -4.885, "RPBE": -3.754}, {"member": "Ta(110)", "note": "Its own record lists a doubt.", "r²SCAN+rVV10": -4.385, "PBEsol": -5.123, "RPBE": -4.001}, {"member": "W(110)", "r²SCAN+rVV10": -4.561, "PBEsol": -5.215, "RPBE": -4.092}], "agreement": {"margin": 0.02, "all methods": {"on_each_member's_sign": {"agree": 6, "disagree": 0}, "on_each_pair's_order": {"agree": 11, "disagree": 3, "too_close_to_tell": 1}}, "RPBE against r²SCAN+rVV10": {"on_each_member's_sign": {"agree": 6, "disagree": 0}, "on_each_pair's_order": {"agree": 12, "disagree": 3}, "mean_difference": 0.425, "mean_absolute_difference_as_percent_of_the_mean_size": 10.0, "mean_absolute_difference_in_changes_between_members_as_percent_of_their_mean_size": 71.3}, "PBEsol against r²SCAN+rVV10": {"on_each_member's_sign": {"agree": 5, "disagree": 0}, "on_each_pair's_order": {"agree": 8, "disagree": 1, "too_close_to_tell": 1}, "mean_difference": -0.767, "mean_absolute_difference_as_percent_of_the_mean_size": 18.2, "mean_absolute_difference_in_changes_between_members_as_percent_of_their_mean_size": 50.6}}}]}